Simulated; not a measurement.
{"formula": "CuPuBr5", "space_group": "C2/c", "property": "band gap", "method": {"name": "HSE06, without phonons or spin–orbit coupling", "program": "dft", "known_error": "We have no test on such magnets, and in our tests on four magnetic dioxides of actinides HSE06 missed the measured gap by 0.3 eV on average."}, "notes": ["The least direct gap is taken within one spin.", "HSE06's band edges were sought on its k-mesh, at points where the ground state's bands lie at or near their edges, and where its own levels pointed to a narrower gap. So a place that symmetry doesn't fix is usually taken from those bands, and is only rough.", "HSE06 with spin–orbit coupling isn't set up here for magnets.", "Spin–orbit coupling, which is left out, splits a partly filled f shell, and may change this gap markedly.", "Coordinates of k are in the reciprocal axes of the conventional cell.", "The remaining notes are on the crystal's structure and ground state.", "r²SCAN binds monovalent Cu in halides too weakly against divalent Cu and the metal, by 0.3 to 0.5 eV for each Cu atom in our tests against measurement. So it makes the real CuCl, CuBr and CuI unstable, and halides with less Cu too stable.", "A partly filled 5f shell has several states in r²SCAN, and a calculation can end in one that is up to 0.1 eV per atom above the lowest, with another gap and another ranking of the magnetic orders.", "r²SCAN puts the filled 5f levels of plutonium too high and the empty ones too low, so the real gap may be much wider than r²SCAN's, as it was by 1.5 to 2 eV in our tests of three dioxides.", "The ground state's two gaps alone don't show whether spin–orbit coupling has inverted the bands.", "r²SCAN+rVV10 can choose the wrong magnetic order, or give one to a crystal that really has none."], "caution": "The crystal's structure or ground state is in some doubt; see the notes after the results.", "values": {"band_gap_eV": 0.62, "gap_type": "indirect", "valence_top_at": "near k = (0.6, 0, 0.07)", "conduction_bottom_at": "zone-boundary point k = (1, 0, 0)", "least_direct_gap_eV": 0.7, "least_direct_gap_at": "near k = (0.86, 0, −0.03)", "band_gap_with_spin_orbit_eV": null}, "structure": {"cell": {"a": 10.707, "b": 9.354, "c": 10.42, "beta": 117.56}, "sites": [["Cu", "4e", 0, 0.145, 0.25], ["Pu", "4c", 0.25, 0.25, 0], ["Br", "4e", 0, 0.6736, 0.25], ["Br", "8f", 0.1135, 0.3144, 0.1609], ["Br", "8f", 0.1643, 0.0327, 0.4694]], "relaxed_in": "r²SCAN+rVV10", "starting_structure": "a calculated one from the Alexandria database"}, "ground_state": {"method": "r²SCAN+rVV10", "program": "dft", "energy_above_hull_meV_per_atom": 89, "band_gap_eV": 0.07, "band_gap_with_spin_orbit_eV": 0.12, "magnetic_order": "ferromagnetic"}, "notes_on_the_results": {"notes": ["At their nearest, the two edges' k-points lie 0.25 Å⁻¹ apart.", "Both edges belong to the majority spin.", "The remaining notes are on the crystal's structure and ground state.", "The ground state's moments on plutonium are the spins alone, without the orbital moments that spin–orbit coupling brings. The real moments on plutonium, and their order, may be quite different, or they may vanish."]}, "run_times": {"this_property": ["HSE06 single point with band energies, 4 runs (14 atoms, 18 k-points, spin-polarised): from 12 min to 21 min (both of those: bands at 7 k-points) on 16 vCPUs (Intel Xeon), summing to 72 min.", "PBEsol+U single point, 2 runs (14 atoms, 9 k-points, spin-polarised): 13 to 35 s each on 4 vCPUs (Intel Xeon).", "PBEsol+U search for the lowest filling of the orbitals (14 atoms, 9 k-points, spin-polarised, light settings): 56 s on 4 vCPUs (Intel Xeon).", "Together these used 19 vCPU-hours."]}}